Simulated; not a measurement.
{"title": "A matched pair for the selective deposition of Mo: Mo(CO)₆, with C₆H₆ as the inhibitor, on Mo(110) and on Si₃N₄", "precursor": "Mo(CO)₆ [hexacarbonylmolybdenum]", "inhibitor": "C₆H₆ [benzene]", "co-reactant": "H₂ [hydrogen]", "series": ["Selective deposition: Mo(CO)₆ [hexacarbonylmolybdenum], after each inhibitor, on two surfaces. The first is bare Mo(110), and the second is amorphous Si₃N₄ with 4.3 NH₂ and 4.3 NH per nm²"], "method": "Plane-wave PAW DFT, on periodic slabs. Learned potentials quenched any glass and proposed the poses and paths, and r²SCAN+rVV10 refined the lowest, so it gives the structures, bond lengths and charges. The other functionals' energies are single points on those structures, with hybrids only where the slab has a gap. A lower pose or path may exist, and only a few sorts of first reaction were searched. On a layer those were up to three sorts at what is left of the surface, and one attack on the inhibitor.", "known_errors": "Such calculations failed our test of whether they predict a measured selectivity. A kinetic rule, which we fixed beforehand, turned their energies into a call of growth on one surface, on the other, or with no selectivity. It was right for 22 of 50 published cases (44%), where always saying “no selectivity” is right for 25. Of the 25 selective cases it got 6 and had 3 backwards, and it called 9 of the other 25 selective. Where all the functionals agreed it was right for 19 of 38. On 24 further cases it got 11, as does that same guess. This tests the slabs, the energies and that rule together, and says nothing of any one energy's accuracy. The simpler comparisons of rates that are given here weren't tested themselves, and neither they nor the methods' agreement should be read as a forecast of whether or where a film grows. Each surface is one small, ideal patch, which is taken to stay as it is. A rate is that of the most reactive site that was found, however scarce, so a face with few such sites can seem as reactive as one with many. Steps, grain boundaries, dirt, later reactions, the precursor's decomposition in the gas and the growth of nuclei are left out, so a ratio of first steps' rates isn't a film's selectivity. This method's transition states missed our check against measurements: r²SCAN+rVV10 put 18 of 19, mostly of small molecules on silicon and metals, lower against the gas than experiments do, and was off by 0.38 eV on average (76% of their mean size, or 3.7 decades in a rate at 250 °C), and rev-vdW-DF2 by 0.30 eV (59%). A second check judged r²SCAN+rVV10's mean errors by pass marks that we fixed beforehand. Its measurements are mostly of small molecules, and its desorptions mostly of weakly bound ones, near 200 K. The 55 free-energy barriers to desorption from metals were 22% off, mostly too high, which passes, but is no better than guessing one value for all (rev-vdW-DF2 was 30% off, mostly too low, and misses). Without Au and Ag r²SCAN+rVV10's error is 32%, which would miss. The 31 on bare oxides and graphite were 18% off, which passes (rev-vdW-DF2 was 29% off, and misses). The 20 prefactors of desorption were 1.5 decades off, mostly too high, which only just passes, but is no better than guessing one value for all. The 16 free-energy barriers to a first reaction on metals were 26% off, mostly too low, which misses (rev-vdW-DF2 was 26% off, mostly too low, and misses). The 14 free-energy barriers to a layer's decomposition on metals were 51% off, mostly too high, which misses, and is no better than guessing one value for all (rev-vdW-DF2 was 50% off, and misses). The worst was four times too high, in a perfect layer that left its fragments no free site, and 3 more layers gave no value. The 10 chances that a precursor reacts at a collision were 4.2 decades off, too high in 8, which misses, and is no better than guessing one value for all (rev-vdW-DF2 was 4.0 decades off, too high in 8, and misses). About half of those references are our estimates from the dose that saturates a face, whereas the calculation is for its best site. The 12 chances that H₂ or CH₄ reacts at a collision with a metal were 1.6 decades off, too high in 12, which passes (rev-vdW-DF2 was 1.0 decades off, too high in 10, and passes). The 43 full layers' densities were 27% off, which misses. On metals the outcome was right for 42 of 43 molecules that react on heating, and 18 of 27 that leave whole, which misses. Another 5 of its slowest cases hadn't ended. No rate was checked for a precursor of Mo, Ru or Hf, on a native oxide, or for any precursor on a layer. The Si₃N₄ slab isn't in its lowest form. The values here count from the slab as it was prepared, unless they say otherwise.", "definitions": "Energies are electronic ones, in eV, with no zero-point term. A binding energy, a top and a reaction energy count from the surface and the molecule apart, and are negative where they lie lower. A reaction's top is its highest saddle, or what stands in for one, and its products may lie higher still. Its barrier is that top above the whole molecule's bound state, as it's given. No barrier was searched between that state and the gas or a path's start, so the desorption barrier is taken as the binding's size. A reaction's values are those of the site where its path was followed, and its product may lie lower at another. A table of the fastest reaction's rates takes each method's own fastest at each temperature. But on a layer each reaction's way in from the gas was followed too, and gives the top where it's the harder step. A layer's loss counts from the intact layer, with any co-reactant apart. It's that of one of the better-held molecules, so a weaker one may go sooner, and the last ones later. A method that has no value for it is given r²SCAN+rVV10's in the fates. Those and the uptakes are a freshly dosed layer's, before any co-reactant. A star marks what is bound to the surface, and ·H a molecule or ligand that has taken up a hydrogen.", "rates": {"about": "Rates are by transition-state theory, from each named method's energies on r²SCAN+rVV10's structures, with a value for each temperature. The spread is the range of the methods' logarithms. rev-vdW-DF2 and optB88-vdW are close kin, so their agreement shows little. Gases are ideal, with their translation, rigid rotation, symmetry number and spin. Calculated vibrations are r²SCAN+rVV10's harmonic ones, of the whole molecule and of the surface's light atoms that it engages. A small imaginary one counts as real, and any under 50 cm⁻¹ is raised to that. Estimated vibrations come from a rule of ours, which turns a gas's rigid motions into soft vibrations and is fitted to calculated ones, so their prefactors are only typical ones. On 919 calculated states, most of them outside that fit, it misses the free energy's thermal part by 12% on average (about 13-fold in a rate at 280 °C), and by far more with bulky ligands, so it's shifted to match a like calculated state where there is one. For a bulky precursor that is bonded or reacting on an insulator's layer, that shift instead comes from fits of ours to how tightly its structure is held, made on about 4,000 calculated states. With each face left out in turn, they miss those states' thermal part by 5% on average (about threefold in a rate at 250 °C). They're less sure in the most crowded states, and at a top that is no saddle. On a conductor's layer the same fits are used, and are less sure, since they were made on insulators. They're corrected there by half of their mean miss on the clean face, for that precursor or else for others. Every site is taken to cover 0.2 nm², to match the calculated one, to ignore its neighbours and to trap each molecule that strikes it while it's empty. Desorption follows from that by detailed balance. “At once” marks a constant over kT/h, about 10¹³ s⁻¹, where this theory fails and no spread is given. A reaction's rate is how fast an unreacted site is converted for good, if that were its only reaction. A product can fall back until its by-product leaves, or until a further step uses it up, which is assumed to take a second. Only the time that a site spends unreacted is counted, unless a reaction's note says otherwise, so a rate can exceed that step's. A layer's group that leaves as a molecule counts as lost only once it's in the gas. An H atom that splits off an arriving molecule on a metal is assumed not to return. The rate includes the wait for a molecule, so it can't exceed the collisions, and methods that all reach that limit may still differ on the barrier. Tunnelling, other conformers and a weakly bound molecule's free gliding are left out, so the spread isn't the whole error. These are single steps on an ideal face, and not rates of growth.", "celsius": [150, 250, 350], "pressures_Pa": {"precursor": 10, "inhibitor": 100, "co-reactant": 100}}, "surfaces": {"Mo(110)": {"is": "bare Mo(110)", "work_function_eV": {"r²SCAN+rVV10": 4.74}}, "Si₃N₄": {"is": "amorphous Si₃N₄ with 4.3 NH₂ and 4.3 NH per nm²", "note": "This is one patch of 1.2 nm² of one glass, whose sites differ from each other and from other patches'. Its top has tetrahedra that share an edge, which may be unusually reactive.", "slab's_band_edges_from_the_vacuum_eV": {"r²SCAN+rVV10": {"highest_filled": -4.53, "lowest_empty": -0.76}, "HSE06-D3(BJ)": {"highest_filled": -5.15, "lowest_empty": -0.75}}}}, "precursor_on_the_clean_surfaces": {"Mo(110)": {"cell": "1.12 nm², 64 atoms before the gas, 3×3 k-points and 540 eV", "doubts": ["Some of these results are doubtful; see the notes after them."], "whole_molecule": {"held_by": "9 bonds between its C and the face's Mo, 4 bonds between its Mo and the face's Mo and 5 bonds between its O and the face's Mo", "shortest_distances_Å": {"its C to the face's Mo": 2.02, "its Mo to the face's Mo": 2.69, "its O to the face's Mo": 2.12}, "its_most_stretched_bond": "Mo–C, by 22%", "bader_charge_of_the_bound_molecule_e": -3.18, "binding_energy_eV": {"r²SCAN+rVV10": -5.35, "rev-vdW-DF2": -4.77, "optB88-vdW": -4.51, "spread": "0.84 eV (16%)"}, "vibrations": "calculated", "desorption": {"log10_prefactor_per_second_at_250_C": 20.0, "log10_rate_constant_per_second": {"r²SCAN+rVV10": [-44.3, -32.0, -23.7], "rev-vdW-DF2": [-37.4, -26.4, -19.0], "optB88-vdW": [-34.3, -23.9, -16.9], "spread": [10.0, 8.1, 6.8]}}}, "fastest_reaction_by_r²SCAN+rVV10_at_250_C": {"equation": "Mo(CO)₆ → Mo(CO)₅* + CO*", "doubts": ["Some of these results are doubtful; see the notes after them."], "sort": "scission of its Mo–CO bond", "lengths_at_its_top_Å": {"Mo–C, parting": 2.7}, "bader_charge_of_the_gas's_atoms_at_its_end_e": -3.06, "reaction_energy_eV": {"r²SCAN+rVV10": -5.92, "rev-vdW-DF2": -5.3, "optB88-vdW": -5.03, "spread": "0.89 eV (15%)"}, "vibrations": "calculated", "log10_prefactor_per_second_at_250_C": 12.5, "notes_on_the_results": {"doubts": ["One of its bonds parts where no saddle was located, so its saddle is that of another stage.", "Its reaction energy is that of a lower form of the product, to which no way was calculated."]}}, "notes_on_the_results": {"doubts": ["The bound molecule has a bond far longer than in the gas (Mo–C, by 22%), so it's only loosely called whole."]}}, "Si₃N₄": {"whole_molecule": {"held_by": "1 hydrogen bond between its O and the face's H", "shortest_distances_Å": {"its O to the face's H": 2.25}, "bader_charge_of_the_bound_molecule_e": -0.04, "binding_energy_eV": {"r²SCAN+rVV10": -0.55, "rev-vdW-DF2": -0.41, "optB88-vdW": -0.62, "HSE06-D3(BJ)": -0.67, "ωB97M-V": -0.6, "spread": "0.26 eV (47%)"}, "vibrations": "calculated", "desorption": {"log10_prefactor_per_second_at_250_C": 16.8, "log10_rate_constant_per_second": {"r²SCAN+rVV10": [11.6, 12.6, "at once"], "rev-vdW-DF2": ["at once", "at once", "at once"], "optB88-vdW": [10.7, 11.9, 12.7], "HSE06-D3(BJ)": [10.1, 11.4, 12.3], "ωB97M-V": [10.9, 12.1, 12.8]}}}, "fastest_reaction_by_r²SCAN+rVV10_at_250_C": {"equation": "Mo(CO)₆ → Mo(CO)₅* + CO", "sort": "loss of its CO to the gas", "lengths_at_its_top_Å": {"Mo–C, parting": 2.66, "Mo–N, forming": 2.89}, "reaction_energy_with_the_by_product_in_the_gas_eV": {"r²SCAN+rVV10": -0.04, "rev-vdW-DF2": 0.04, "optB88-vdW": -0.15, "HSE06-D3(BJ)": -0.2, "ωB97M-V": -0.19, "spread": "0.24 eV"}, "desorption_barrier_of_the_by_product_eV": {"r²SCAN+rVV10": 0.32, "rev-vdW-DF2": 0.29, "optB88-vdW": 0.37, "HSE06-D3(BJ)": 0.35, "ωB97M-V": 0.32, "spread": "0.08 eV (25%)"}, "vibrations": "calculated", "log10_prefactor_per_second_at_250_C": 12.6}, "other_reactions": [{"equation": "Mo(CO)₆ → MoC₆O₆(NH₂)*, with what it took from the face in brackets", "doubts": ["Some of these results are doubtful; see the notes after them."], "r²SCAN+rVV10": {"reaction_energy_eV": -0.6}, "notes_on_the_results": {"doubts": ["Its reaction energy is that of a lower form of the product, to which no way was calculated."]}}]}}, "inhibitor_on_the_clean_surfaces": {"Mo(110)": {"cell": "1.12 nm², 64 atoms before the gas, 3×3 k-points and 510 eV", "whole_molecule": {"held_by": "10 bonds between its C and the face's Mo", "shortest_distances_Å": {"its C to the face's Mo": 2.19}, "its_most_stretched_bond": "C–C, by 5%", "bader_charge_of_the_bound_molecule_e": -0.97, "binding_energy_eV": {"r²SCAN+rVV10": -2.8, "rev-vdW-DF2": -2.51, "optB88-vdW": -2.32, "spread": "0.48 eV (17%)"}, "vibrations": "calculated", "desorption": {"log10_prefactor_per_second_at_250_C": 17.2, "log10_rate_constant_per_second": {"r²SCAN+rVV10": [-16.5, -10.0, -5.7], "rev-vdW-DF2": [-13.1, -7.3, -3.4], "optB88-vdW": [-10.7, -5.3, -1.7], "spread": [5.8, 4.7, 4.0]}}}, "fastest_reaction_by_r²SCAN+rVV10_at_250_C": {"equation": "C₆H₆ → C₆H₅* + H*, by C–H scission", "doubts": ["Some of these results are doubtful; see the notes after them."], "sort": "scission of one of its C–H bonds", "lengths_at_its_top_Å": {"C–H, parting": 1.67}, "bader_charge_of_the_gas's_atoms_at_its_end_e": -1.65, "reaction_energy_eV": {"r²SCAN+rVV10": -2.82, "rev-vdW-DF2": -2.51, "optB88-vdW": -2.3, "spread": "0.52 eV (18%)"}, "vibrations": "calculated", "log10_prefactor_per_second_at_250_C": 13.4, "notes_on_the_results": {"doubts": ["By r²SCAN+rVV10 at 250 °C its H could return within a second, so its rate holds only if that H is carried off."]}}}, "Si₃N₄": {"whole_molecule": {"held_by": "no bond or hydrogen bond, going by distances", "shortest_distances_Å": {"its C to the face's H": 2.6}, "bader_charge_of_the_bound_molecule_e": -0.01, "binding_energy_eV": {"r²SCAN+rVV10": -0.53, "rev-vdW-DF2": -0.46, "optB88-vdW": -0.6, "HSE06-D3(BJ)": -0.63, "ωB97M-V": -0.59, "spread": "0.17 eV (32%)"}, "vibrations": "calculated", "desorption": {"log10_prefactor_per_second_at_250_C": 15.0, "log10_rate_constant_per_second": {"r²SCAN+rVV10": [10.0, 10.9, 11.6], "rev-vdW-DF2": [10.8, 11.6, 12.2], "optB88-vdW": [9.1, 10.2, 11.0], "HSE06-D3(BJ)": [8.8, 10.0, 10.8], "ωB97M-V": [9.2, 10.3, 11.1], "spread": [2.0, 1.6, 1.4]}}}, "reactions": "None was found, of the sorts that are searched."}}, "inhibitor_layers": {"Mo(110)": {"form": "a layer of C₆H₅ from C₆H₆, held by C–Mo bonds (C₆H₆ → C₆H₅* + ½ H₂)", "molecules_in_the_cell": 4, "molecules_per_nm2": 2.6, "height_Å": 2.9, "bonds_to_the_face": {"C–Mo": {"for_each_molecule": 9.2, "mean_Å": 2.34}}, "share_of_the_face_hidden_from_above": 0.85, "widest_opening_from_above_Å": 1.6, "widest_opening_with_one_missing_Å": 6.1, "energy_of_adding_the_first_eV": {"r²SCAN+rVV10": -1.99, "rev-vdW-DF2": -1.82, "optB88-vdW": -1.65, "spread": "0.34 eV (17%)"}, "loss_by_H₂": {"equation": "C₆H₅* + H₂ → C₆H₆ + H*", "doubts": ["Some of these results are doubtful; see the notes after them."], "note": "In r²SCAN+rVV10 its top is crossed far faster than this, and the rate is set by the escape of what leaves.", "reaction_energy_with_the_by_product_adsorbed_eV": {"r²SCAN+rVV10": -1.14, "rev-vdW-DF2": -1.01, "optB88-vdW": -1.0, "spread": "0.14 eV (12%)"}, "reaction_energy_with_the_by_product_in_the_gas_eV": {"r²SCAN+rVV10": 1.15, "rev-vdW-DF2": 1.01, "optB88-vdW": 0.83, "spread": "0.32 eV (28%)"}, "the_same_with_the_product_settled_to_a_lower_form_which_the_rates_do_not_use_eV": {"r²SCAN+rVV10": 1.04, "rev-vdW-DF2": 0.89, "optB88-vdW": 0.72, "spread": "0.32 eV (31%)"}, "vibrations": "calculated", "notes_on_the_results": {"doubts": ["The layer is crowded, in that its weakest molecule gains 0.3 eV less than a lone one in r²SCAN+rVV10. Any one molecule's loss can relieve that, so a fast loss may only thin the layer."]}}}, "Si₃N₄": {"no_layer": "No layer was built, since by r²SCAN+rVV10 the whole molecule leaves within a second even at 100 °C, and no reaction that was found would leave a lasting product within an hour at 1 kPa and up to 400 °C."}}, "precursor_on_a_full_layer": {"Mo(110)": {"cell": "1.54 nm², with 132 atoms in the slab and its layer, 2×2 k-points and a cutoff of 540 eV", "not_searched": ["No attack on the inhibitor was searched, since none of the usual sorts suits it and this precursor."], "whole_molecule": {"held_by": "no bond or hydrogen bond, going by distances", "shortest_distances_Å": {"its O to an inhibitor's H": 2.57}, "height_of_its_Mo_above_the_undisturbed_layer's_highest_heavy_atom_Å": 3.8, "bader_charge_of_the_bound_molecule_e": -0.04, "binding_energy_eV": {"r²SCAN+rVV10": -0.57, "rev-vdW-DF2": -0.44, "optB88-vdW": -0.63, "spread": "0.19 eV (33%)"}, "vibrations": "estimated", "desorption": {"log10_prefactor_per_second_at_250_C": 16.4, "log10_rate_constant_per_second": {"r²SCAN+rVV10": [11.0, 12.1, 12.7], "rev-vdW-DF2": [12.5, "at once", "at once"], "optB88-vdW": [10.3, 11.5, 12.3], "spread": [2.2, null, null]}}}, "notes_on_the_results": {"doubts": ["The whole precursor binds more strongly once it has entered between the inhibitors, which is listed as a reaction."]}}}, "precursor_on_a_layer_with_one_molecule_missing": {"Mo(110)": {"cell": "1.54 nm², with 121 atoms in the slab and its layer, 2×2 k-points and a cutoff of 540 eV", "doubts": ["Some of these results are doubtful; see the notes after them."], "not_searched": ["No further reaction was searched, since in the learned potential the precursor reacts freely with the face itself."], "whole_molecule": {"held_by": "bonding of its C to the face's Mo, bonding of its Mo to the face's Mo and bonding of its O to the face's Mo", "shortest_distances_Å": {"its C to the face's Mo": 1.99}, "height_of_its_Mo_above_the_undisturbed_layer's_highest_heavy_atom_Å": 0.0, "bader_charge_of_the_bound_molecule_e": -3.59, "binding_energy_eV": {"r²SCAN+rVV10": -4.88, "rev-vdW-DF2": -4.29, "optB88-vdW": -4.06, "spread": "0.82 eV (17%)"}, "vibrations": "estimated", "desorption": {"log10_prefactor_per_second_at_250_C": 20.0, "log10_rate_constant_per_second": {"r²SCAN+rVV10": [-37.5, -26.5, -19.0], "rev-vdW-DF2": [-30.5, -20.8, -14.3], "optB88-vdW": [-27.7, -18.6, -12.4], "spread": [9.8, 7.9, 6.6]}}}, "fastest_reaction_by_r²SCAN+rVV10_at_250_C": {"equation": "Mo(CO)₆ → Mo(CO)₅* + CO*", "doubts": ["Some of these results are doubtful; see the notes after them."], "sort": "scission of its Mo–CO bond", "reaction_energy_eV": {"r²SCAN+rVV10": -4.75, "rev-vdW-DF2": -4.21, "optB88-vdW": -4.03, "spread": "0.72 eV (15%)"}, "vibrations": "estimated", "notes_on_the_results": {"doubts": ["Its energy rises all the way to its products, with no transition state. By r²SCAN+rVV10 at 250 °C its product mostly falls back, so its rate rests on the assumed further step, and would be higher if that is quicker, as when its parts move apart on the metal or one of them desorbs."]}}, "other_reactions": [{"equation": "Mo(CO)₆ → its products* (Mo–C parted)", "doubts": ["Some of these results are doubtful; see the notes after them."], "r²SCAN+rVV10": {"reaction_energy_eV": -3.79}, "notes_on_the_results": {"doubts": ["No barrier was found.", "At 250 °C its product mostly falls back.", "That nothing hinders its way from the gas is the learned potential's finding alone."]}}], "notes_on_the_results": {"doubts": ["It counts as whole here, but has taken so much charge from the surface that it has all but reacted."]}}}, "comparison": {"about": "These are calculated steps on ideal slabs, and no forecast of whether or where a film grows, even where the methods agree. A rule that we built on such steps called 22 of 50 published cases of selective deposition rightly (44%), where always saying “no selectivity” gets 25. What follows comes from the same states as the rates above. The precursor's uptake is how often an empty site gains it for at least a second. Where the bound molecule stays that long, every collision is assumed to count, less any that a calculated saddle before that state turns back. Otherwise it's the collisions times the chance of its likeliest reaction that leaves its central atom there. It has a range where a product can fall back or carry that atom off, or where the whole molecule, if it ignored its neighbours, would fill most sites but leaves within a second, as the further step that uses that state up takes a second or no time. Where r²SCAN+rVV10 has a by-product leave within that second, its calculated exit is the further step, and gives no range. By our own criterion the inhibitor stays where a lone molecule takes the layer's form within 100 s at 100 Pa, and then can't return to the gas within a second. A form that loses an H to a metal, or an acidic one to a bare metallic nitride's N or a metal's adsorbed O (whose hop to the metal is assumed), stays instead unless it's over 0.2 eV uphill in free energy, with that H adsorbed or gone as H₂ at 0.1 Pa, and always where we lack the H's energy. The layer is then taken to be complete, unless heat removes one of its molecules, or takes one over the top of a scission on a metal (other than a β hydrogen's), within a second, which may only thin it, and the precursor then has no rate. Nor has it where a form that wouldn't last crosses such a top, or loses one of two fragments other than H, sooner than it returns to the gas. Otherwise, where no form stays the surface is taken to be clean, though a few molecules may still break there, and where only another form does, whose layer wasn't calculated, the precursor has no rate. A layer is full by our own cut-off on what a further molecule gains, and a missing molecule's site is as it was before the inhibitor came. Further bonds, cross-links and reactions of a molecule's leftover ligands are left out, and only a few sorts of loss were searched. A form that has given off a by-product is assumed not to return, though on a hydroxylated oxide it might, by taking a neighbouring OH's proton.", "the_inhibitor's_fate": {"Mo(110)": {"note": "These leave out its decomposition, which has no calculated rate.", "r²SCAN+rVV10": ["stays unless it decomposes", "stays unless it decomposes", "stays unless it decomposes"], "rev-vdW-DF2": ["stays unless it decomposes", "stays unless it decomposes", "stays unless it decomposes"], "optB88-vdW": ["stays unless it decomposes", "stays unless it decomposes", "stays unless it decomposes"]}, "Si₃N₄": {"r²SCAN+rVV10": ["doesn't stay", "doesn't stay", "doesn't stay"], "rev-vdW-DF2": ["doesn't stay", "doesn't stay", "doesn't stay"], "optB88-vdW": ["doesn't stay", "doesn't stay", "doesn't stay"], "HSE06-D3(BJ)": ["doesn't stay", "doesn't stay", "doesn't stay"], "ωB97M-V": ["doesn't stay", "doesn't stay", "doesn't stay"]}}, "log10_of_the_precursor's_uptake_on_Mo(110)_over_that_on_Si₃N₄": {"without the inhibitor": {"r²SCAN+rVV10": [11.8, 10.3, 9.3], "rev-vdW-DF2": [13.2, 11.5, 10.3], "optB88-vdW": [10.4, 9.2, 8.4], "spread": [2.8, 2.3, 1.9]}}, "at_250_C": {"the inhibitor": "By r²SCAN+rVV10, on Mo(110) the inhibitor stays unless it decomposes, and on Si₃N₄ it doesn't stay. On Mo(110) no rate is given for the layer's loss by heat. The film's own surface is like Mo(110), so in this model further doses of the inhibitor would fare on the film as they do there.", "without the inhibitor": "By r²SCAN+rVV10, on Mo(110) the precursor binds by 5.4 eV and stays, and is assumed to be taken up at every collision, which is an upper limit, as any barrier on its way in is left out. On Mo(110) its bound state already has a bond far longer than in the gas, and so is partly reacted. On Si₃N₄ the precursor is taken up by reacting (Mo(CO)₆ → Mo(CO)₅* + CO), at about 10^-6 s⁻¹. Its calculated uptake is at least tenfold faster on Mo(110) by all 3 methods."}}, "run_times": {"about": "Measured hours of all the calculations that this pair draws on, most of which other records share. A card is a GPU.", "programs": ["dft", "dft", "PET-MAD-S 1.6.0", "simple-dftd3 1.7"], "r²SCAN+rVV10": {"core_hours": 858.18}, "rev-vdW-DF2": {"core_hours": 158.13}, "optB88-vdW": {"core_hours": 139.13}, "HSE06-D3(BJ)": {"core_hours": 0.16, "card_hours": 0.05}, "ωB97M-V": {"core_hours": 0.38, "card_hours": 0.09}, "searches, and other runs": {"core_hours": 274.57, "card_hours": 0.11}}}